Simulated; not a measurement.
{"formula": "Cr2TiSe4", "space_group": "Cm", "property": "plasma frequency and Fermi velocity", "method": {"name": "r²SCAN", "program": "The DFT code and BoltzTraP2 26.3.1", "known_error": "In our tests on 28 metals, its plasma frequencies missed the measured ones by 13% in the median and were mostly too high, most of all in the magnets Fe and FeSn, at 1.7 and 2.6 times the measured."}, "notes": ["BoltzTraP2 interpolated the bands from 3162 irreducible k-points. The sums over the Fermi surface are at 300 K, without spin–orbit coupling. The plasma frequency is Drude's, unscreened. All electrons are taken to have one mean free path λ, which isn't calculated. Correlations that make electrons heavier are left out.", "These are the figures of the magnetic order that is given, and can change much with that order.", "The remaining notes are on the crystal's structure and ground state.", "Without a U, r²SCAN can turn an insulating sulfide or selenide with moments into a metal, as r²SCAN did GaV₄S₈ in our tests, though most such metals had no gap in HSE06 either.", "r²SCAN can give a metal moments that are too large, or that the real one lacks, and can choose the wrong order."], "caution": "Some of these results are doubtful; see the notes after them.", "values": {"plasma_frequency_eV": 0.81, "rms_fermi_velocity_1e5_m_per_s": 1.71, "resistivity_times_mean_free_path_1e-16_ohm_m2": 151, "lowest_plasma_frequency_eV": 0.71, "highest_plasma_frequency_eV": 0.95, "resistivity_times_mean_free_path_along_best_axis_1e-16_ohm_m2": 138, "resistivity_times_mean_free_path_along_worst_axis_1e-16_ohm_m2": 161, "spin_polarisation_of_current_percent": 100}, "structure": {"cell": {"a": 13.448, "b": 3.663, "c": 6.422, "beta": 115.98}, "sites": [["Cr", "2a", 0, 0, 0], ["Cr", "2a", 0.261, 0, 0.2806], ["Ti", "2a", 0.5205, 0, 0.5729], ["Se", "2a", 0.1422, 0, 0.8299], ["Se", "2a", 0.3806, 0, 0.7324], ["Se", "2a", 0.6259, 0, 0.2989], ["Se", "2a", 0.8962, 0, 0.2564]], "relaxed_in": "r²SCAN", "starting_structure": "a calculated one from the Alexandria database"}, "ground_state": {"method": "r²SCAN", "program": "dft", "energy_above_hull_meV_per_atom": 17, "magnetic_order": "ferromagnetic"}, "notes_on_the_results": {"notes": ["The plasma frequency is 0.95 eV at 25° from the normal to the ab plane, 0.76 along b and 0.71 at 6° from [10−1], with a root mean square of 0.81.", "The resistivity times λ is 138 × 10⁻¹⁶ Ω m² at 9° from the normal to the ab plane, 156 along b and 161 at 9° from a, with a harmonic mean of 151.", "The mean plasma frequency is 0.81 eV for the majority spin and 0.01 eV for the minority spin, which add in squares. In these sums the two spins have 0.18 and 0.00 states per eV and atom. With one relaxation time, the current's spin polarisation is 100%, in favour of the majority spin.", "In this method it has few carriers, whose number rests on a slight overlap of the bands, so these figures are only rough.", "The remaining notes are on the crystal's structure and ground state.", "The crystal lies 17 meV per atom above another structure of this formula, one from the Materials Project in space group C2/m."]}, "run_times": {"this_property": ["r²SCAN single point with band energies, 11 runs (7 atoms, 648 k-points, spin-polarised): from 49 s (bands at 146 k-points) to 1.7 min (bands at 790 k-points) on 16 vCPUs (Intel Xeon), summing to 13 min.", "BoltzTraP2, band interpolation and Boltzmann transport, 4 runs (7 atoms, 5 bands): from 4 s (146 irreducible k-points) to 73 s (3,162 irreducible k-points) on 4 vCPUs (AMD EPYC), summing to 86 s.", "Together these used 3.7 vCPU-hours."]}}